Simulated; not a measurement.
{"formula": "BaPt4Al4", "space_group": "I4/m", "property": "relaxed structure and formation energy", "method": {"name": "r²SCAN", "program": "our DFT code", "known_error": "On alloys and other crystals with few anions or none in our tests, it missed measured formation enthalpies by 0.05 eV per atom and volumes by 1.5% on average. Its competing phases and elements may have used any of our builds. Put on one zero, their energies agreed within 0.13 meV per atom in nine of ten, but about one magnetic run in fifty ended in another state."}, "notes": ["A learned potential took the relaxation's first steps, and DFT finished it. No distortion of lower symmetry was looked for, except any that an order of spins or orbitals brings, so the crystal may be unstable against one.", "The values with spin–orbit coupling rest on a further run, with no atom moved. All the others leave it out. In our tests on six compounds, our DFT code and VASP differed by 0.01 eV per atom on average in the coupling's effect on the formation energy.", "The hull is built from a list of measured and predicted phases of these elements, in the same method. Most of those were relaxed by a learned potential and then loosely by DFT, which in a few left the potential's cell as it was.", "In our tests the cohesive energies of 22 transition metals missed by 0.4 eV per atom on average, and a compound carries its elements' errors in proportion.", "The states at the Fermi level are averaged over about 0.1 eV.", "The formation energy is relative to bcc Ba, fcc Pt and fcc Al.", "Our list of phases has no other structure of this formula, so none was compared."], "values": {"formation_energy_eV_per_atom": -1.03, "energy_above_hull_meV_per_atom": 32, "cohesive_energy_eV_per_atom": 5.38, "band_gap_eV": 0.0, "states_at_fermi_level_per_eV_per_atom": 0.31, "unenhanced_sommerfeld_coefficient_mJ_per_K2_per_mol_of_atoms": 0.73, "density_g_per_cm3": 9.58, "volume_Å3_per_atom": 19.76, "magnetic_order": "none", "formation_energy_with_spin_orbit_eV_per_atom": -1.002, "band_gap_with_spin_orbit_eV": 0.0, "states_at_fermi_level_with_spin_orbit_per_eV_per_atom": 0.32, "dimensions_of_bonding": 3, "is_polar": false, "nearest_neighbours_Å": {"Pt–Al": 2.48, "Ba–Pt": 3.28}, "neighbours": {"Ba": "12 Pt (4 at 3.28 and 8 at 3.91 Å) and 4 Al at 3.63 Å", "Pt": "5 Al at 2.48 to 2.72 Å, 2 Pt at 2.86 Å and 3 Ba (1 at 3.28 and 2 at 3.91 Å)", "Al": "5 Pt at 2.48 to 2.72 Å, 5 Al (1 at 2.70 and 4 at 2.99 Å) and 1 Ba at 3.63 Å"}, "lowest_mixture_of_other_formulas": [{"formula": "BaPt2Al2", "space_group": "P2_1/c", "share_of_atoms": 0.556, "formation_energy_eV_per_atom": -1.024, "structure_is_by_analogy": true}, {"formula": "PtAl", "space_group": "P2_13", "share_of_atoms": 0.444, "formation_energy_eV_per_atom": -1.11, "structure_is_from": "the Materials Project"}], "energy_above_that_mixture_meV_per_atom": 32}, "structure": {"cell": {"a": 8.793, "c": 4.599}, "sites": [["Ba", "2a", 0, 0, 0], ["Pt", "8h", 0.1867, 0.3234, 0], ["Al", "8h", 0.1141, 0.6028, 0]], "relaxed_in": "r²SCAN", "before_relaxation": {"source": "a calculated one from the Alexandria database", "space_group": "I4/m", "cell": {"a": 8.844, "c": 4.649}, "sites": [["Ba", "2a", 0, 0, 0], ["Pt", "8h", 0.1867, 0.3256, 0], ["Al", "8h", 0.1136, 0.6049, 0]]}}, "notes_on_the_results": {"notes": ["The relaxed crystal is itself among the listed phases, one from Alexandria.", "No lower state came from starting with parallel spins."]}, "run_times": {"relaxation_and_ground_state": ["The learned potential PET-MAD, first guess at the structure, which DFT may not use (9 atoms): 10 s on 4 vCPUs (Intel Xeon).", "Our DFT code, r²SCAN single point, 3 runs (9 atoms): from 6 s (48 k-points, spin-polarised) to 11 s (180 k-points, spin-polarised, light settings) on 4 vCPUs (Intel Xeon 6975P-C), summing to 25 s.", "Our DFT code, r²SCAN single point, 2 runs (9 atoms): 5 s (180 k-points, spin-polarised, light settings) and 5 s (648 k-points) on 16 vCPUs (AMD EPYC).", "Our DFT code, r²SCAN relaxation (9 atoms, 256 k-points, 4 steps): 17 s on 4 vCPUs (Intel Xeon 6975P-C).", "Our DFT code, r²SCAN single point with band energies (9 atoms, 320 k-points, bands at 193 k-points): 24 s on 4 vCPUs (Intel Xeon 6975P-C).", "Our DFT code, r²SCAN single point with density of states (9 atoms, 192 k-points, 1,536-point k-mesh for the density of states): 16 s on 4 vCPUs (Intel Xeon Platinum 8488C).", "Our DFT code, r²SCAN+SOC single point with density of states (9 atoms, 192 k-points, 1,536-point k-mesh for the density of states): 28 s on 16 vCPUs (AMD EPYC).", "Together these used 16 vCPU-minutes."]}}